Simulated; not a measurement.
{"formula": "AlTeBr", "space_group": "C2/m", "property": "orbital make-up of the electronic states", "method": {"name": "r²SCAN+rVV10, with Löwdin's projections of the states", "program": "our DFT code", "known_error": "In our tests on 61 crystals, our DFT code and VASP agreed within 0.05 eV on a centre and 1 point on a share nine times in ten, but another choice of orbitals often changes a share by 10 to 60% of itself, and typically moves a centre by 0.1 eV, or by 0.3 for an early metal's d and 0.7 for a metal's p."}, "notes": ["Our DFT code projects the states on free atoms' orbitals, made orthogonal by Löwdin's method, and our own script averages over energy, so counts and shares are approximate.", "A shell's centre is the mean energy of the middle 80% of its filled states, over all its element's atoms, and its marks are the means around their 10% and 90% points. Its count includes its share of the bonds, so a formally empty shell has one too.", "Energies are from the valence-band top, and states are counted down to −17 eV. A shell may have gaps between its marks, so its centre is a mean and needn't be a level. Weight in a distant band can pull a mark far out, and the centre too.", "The shares of the highest filled and the lowest empty state are means over any states that are degenerate with them. Those within 0.3 eV can differ, since a flatter band nearby can outweigh that state.", "These states are calculated without spin–orbit coupling, which would split Br 4p and Te 5p.", "The remaining notes are on the crystal's structure and ground state.", "The gap in r²SCAN+rVV10 is typically 20 to 30% too narrow, by our tests.", "With spin–orbit coupling a gap in r²SCAN+rVV10 is usually too narrow, so it needn't be nearer the real one than the gap without."], "caution": "Some of these results are doubtful; see the notes after them.", "values": {"filled_shells": {"Al 3p": {"electrons_per_atom": 1.7, "centre_eV": null, "lower_mark_eV": null, "upper_mark_eV": -1.2}, "Te 5s": {"electrons_per_atom": 1.7, "centre_eV": -10.09, "lower_mark_eV": -11.3, "upper_mark_eV": -4.7}, "Te 5p": {"electrons_per_atom": 4.3, "centre_eV": -1.74, "lower_mark_eV": -4.4, "upper_mark_eV": -0.5}, "Br 4p": {"electrons_per_atom": 5.4, "centre_eV": -2.04, "lower_mark_eV": -4.2, "upper_mark_eV": -0.8}}, "shares_within_0.3_eV_of_the_valence_band_top_percent": {"Te 5p": 75, "Br 4p": 18, "Al 3p": 4, "Te 5s": 1, "the rest": 2}, "shares_within_0.3_eV_of_the_conduction_band_bottom_percent": {"Al 3p": 24, "Te 5p": 16, "Te 5s": 6, "Br 4p": 2, "the rest": 52}, "shares_of_the_highest_filled_state_percent": {"Te 5p": 80, "Br 4p": 12, "Al 3p": 6, "the rest": 2}, "shares_of_the_lowest_empty_state_percent": {"Te 5p": 19, "Al 3p": 16, "Te 5s": 6, "Br 4p": 3, "the rest": 57}}, "structure": {"cell": {"a": 15.262, "b": 4.056, "c": 6.439, "beta": 93.24}, "sites": [["Al", "4i", 0.1672, 0, 0.0401], ["Te", "4i", 0.3289, 0, 0.2245], ["Br", "4i", 0.0613, 0, 0.2737]], "relaxed_in": "r²SCAN+rVV10", "starting_structure": "a calculated one from the Open Quantum Materials Database"}, "ground_state": {"method": "r²SCAN+rVV10", "program": "our DFT code", "energy_above_hull_meV_per_atom": 17, "magnetic_order": "none"}, "notes_on_the_results": {"notes": ["Part of Al 3p lies far down, among the s bands, which pull its lower mark down to −12.6 eV, and can pull its centre too, which comes out at −4.76 eV, so neither is given as a value.", "The rest of the states lies in shells that aren't named, such as most elements' outer s, or in no orbital, as between the atoms. At the conduction-band bottom it is so large that the named shells are a poor description.", "The remaining notes are on the crystal's structure and ground state.", "The crystal's relaxation moved far from the starting structure.", "The crystal lies 17 meV per atom above another structure of this formula, one from Alexandria in space group Pnnm."]}, "run_times": {"this_property": ["Our DFT code, r²SCAN+rVV10 single point with density of states (6 atoms, 196 k-points, 1,764-point k-mesh for the density of states): 20 s on 16 vCPUs (AMD EPYC)."]}}